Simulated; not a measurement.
{"formula": "Ca3Cd2Tl", "space_group": "Cmmm", "property": "orbital make-up of the electronic states", "method": {"name": "r²SCAN, with Löwdin's projections of the states", "program": "our DFT code", "known_error": "In our tests on 61 crystals, our DFT code and VASP agreed within 0.05 eV on a centre and 1 point on a share nine times in ten, but another choice of orbitals often changes a share by 10 to 60% of itself, and typically moves a centre by 0.1 eV, or by 0.3 for an early metal's d and 0.7 for a metal's p."}, "notes": ["Our DFT code projects the states on free atoms' orbitals, made orthogonal by Löwdin's method, and our own script averages over energy, so counts and shares are approximate.", "A shell's centre is the mean energy of the middle 80% of its filled states, over all its element's atoms, and its marks are the means around their 10% and 90% points. Its count includes its share of the bonds, so a formally empty shell has one too.", "In our tests against measurement (in arXiv:1505.05245 and arXiv:2007.11150), r²SCAN put the d states of Zn and Cd 1.6 to 3.2 eV too high.", "Energies are from the Fermi level, and states are counted down to −17 eV. A shell may have gaps between its marks, so its centre is a mean and needn't be a level. Weight in a distant band can pull a mark far out, and the centre too.", "Densities of states are of both spins, and are converged to about 5%, except beside narrow peaks and in dips. Those at the Fermi level are averaged over about 0.1 eV, so beside a steep edge they take in its tail.", "The rest of the states lies in shells that aren't named, such as most elements' outer s, or in no orbital, as between the atoms. Most metals' empty p shells aren't projected on, so their neighbours' counts and shares take in part of that weight.", "The empty d shell of Ca is projected on for the shares, and not for the counts.", "The d shell of Ca is wide enough to take in part of the neighbours' states, so its weight at the Fermi level can be too high.", "These states are calculated without spin–orbit coupling, which would split Tl 6p."], "structure": {"cell": {"a": 5.401, "b": 16.225, "c": 3.839}, "sites": [["Ca", "2a", 0, 0, 0], ["Ca", "4i", 0, 0.3334, 0], ["Cd", "4j", 0, 0.1683, 0.5], ["Tl", "2c", 0.5, 0, 0.5]], "relaxed_in": "r²SCAN", "starting_structure": "a calculated one from the Alexandria database"}, "values": {"filled_shells": {"Cd 4d": {"electrons_per_atom": 10.0, "centre_eV": -8.96, "lower_mark_eV": -9.1, "upper_mark_eV": -8.8}, "Tl 6s": {"electrons_per_atom": 1.8, "centre_eV": -6.6, "lower_mark_eV": -7.6, "upper_mark_eV": -3.5}, "Tl 6p": {"electrons_per_atom": 3.3, "centre_eV": -1.39, "lower_mark_eV": -3.8, "upper_mark_eV": -0.4}}, "states_at_the_fermi_level_per_eV_per_atom": 0.53, "mean_states_per_eV_per_atom_in_ranges_from_the_fermi_level": {"−1.5 to 0 eV": 0.59, "−0.3 to 0 eV": 0.52, "0 to 0.3 eV": 0.54, "0 to 1.5 eV": 0.47}, "shares_at_the_fermi_level_percent": {"Ca 3d": 48, "Tl 6p": 15, "Tl 6s": 1, "the rest": 36}, "states_at_the_fermi_level_per_eV_per_atom_of_its_element": {"Ca 3d": 0.51, "Cd 4d": 0.006, "Tl 6s": 0.033, "Tl 6p": 0.48}}, "ground_state": {"method": "r²SCAN", "program": "our DFT code", "energy_above_hull_meV_per_atom": 3, "magnetic_order": "none"}, "notes_on_the_results": {"notes": ["Within 1.5 eV of the Fermi level the density of states, per eV and atom and averaged over about 0.1 eV, is highest (0.87) at −0.85 eV. It stays above half of that from −1.28 to +0.88 eV. Within 1.5 eV of the Fermi level it is lowest (0.38) at −1.40 eV."]}, "run_times": {"this_property": ["Our DFT code, r²SCAN single point with density of states, 2 runs (6 atoms, 441 k-points, 2,873-point k-mesh for the density of states): 11 to 23 s each on 16 vCPUs.", "Of these, the runs added for the analysis of the shells (methods run: r²SCAN) used 6.1 vCPU-minutes.", "Of these, the runs added for the analysis of the Fermi level (methods run: r²SCAN) used 2.9 vCPU-minutes.", "A calculation may also rest on runs that weren't added for it."]}}